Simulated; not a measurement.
{"formula": "SrLuCuS3", "space_group": "Cmcm", "property": "point defect", "of": {"defect": "Cu vacancy"}, "method": {"name": "HSE06 supercell at one k-point, with the atoms held where r²SCAN left them after a search in PBEsol, and corrected for its size", "program": "VASP 6.6.1, with our DFT code for the band gap and the permittivities, and pydefect 0.10.1 for the correction"}, "notes": ["Charges from +1 to −1 were calculated, in a supercell of 60 atoms whose images lie 10.0 Å apart. There, at one mean-value k-point, away from Γ, VASP relaxed seven defect structures with PBEsol, and then, with r²SCAN, the best at each charge that the defect held. A relaxation stops, often at its first step in the second functional, once it is predicted to gain under 4 meV more in the first or 8 meV in the second, and that gain is counted. One that runs out of steps may have up to 50 meV left. The size correction (after Kumagai and Oba) uses a static permittivity of 11.7 to 17.7 by axis.", "The remaining notes are on the crystal's structure and ground state.", "r²SCAN puts Cu's and Ag's filled d levels too high, so such a compound's gap is typically 0.6 to 1.1 eV too narrow, and can close."], "caution": "Some of these results are doubtful; see the notes after them.", "structure": {"cell": {"a": 3.889, "b": 12.977, "c": 10.01}, "sites": [["Sr", "4c", 0, 0.2518, 0.25], ["Lu", "4a", 0, 0, 0], ["Cu", "4c", 0, 0.5283, 0.25], ["S", "4c", 0, 0.9256, 0.25], ["S", "8f", 0, 0.3653, 0.5648]], "relaxed_in": "r²SCAN", "starting_structure": "a measured one from the Crystallography Open Database"}, "values": {"host_band_gap_eV": 2.27, "stable_charges": [1, -1], "further_charges_may_be_stable": true, "transition_levels": [{"charges": "+1/-1", "above_valence_band_eV": 0.06, "below_conduction_band_eV": 2.21}]}, "ground_state": {"method": "r²SCAN", "program": "our DFT code", "energy_above_hull_meV_per_atom": 0, "magnetic_order": "none"}, "notes_on_the_results": {"notes": ["VASP then ran HSE06 on three of the defect's structures and on the perfect cell, with the atoms held. Those are the states that were stable in r²SCAN or might become so, and the hybrid hasn't tested any other charge. The valence-band top is the perfect cell's highest level, moved by r²SCAN's step from its k-point to the true top, and the gap of 2.3 eV is HSE06's by our DFT code.", "As the Fermi level rises through the gap, the defect's charge goes from +1 to −1. (+1/−1) lies 0.06 eV above the valence-band top and 2.21 eV below the conduction-band bottom. It takes more than one electron at once, but there the charge 0 lies 0.01 eV higher by a hydrogen-like estimate, so near that a negative U isn't shown.", "Counting from the valence-band top, the study from r²SCAN's energies, in the same gap, has (0/−1) shallow, about 0.05 eV from the valence-band top by a hydrogen-like model.", "At a charge of −1, its 4 nearest S (at first 2.31 to 2.36 Å away) move about 0.05 Å outwards. At a charge of +1, its 4 nearest S (at first 2.31 to 2.36 Å away) move by up to 0.2 Å outwards and 0.8 Å inwards, and two S have formed a bond of 2.13 Å.", "In HSE06 some of the charge is in a band at a charge of 0, so that state is left out.", "A charge of 0 came out stable in r²SCAN, and here its energy is only an estimate, so the level that skips it may be false.", "The level (+1/−1) lies so near the valence-band top that the charge +1 may not be stable.", "The remaining notes are on the crystal's structure and ground state.", "An estimate puts this formula's other structure higher. It rests on a stored DFT result in our DFT code's r²SCAN+rVV10, shifted by a fit to the scale of our DFT code's r²SCAN. Only the shift depends on a structure that a learned potential relaxed."], "on_the_method": {"known_error": "This sort of defect wasn't checked systematically, but donors' levels deeper than 0.1 eV were 0.3 eV from measured ones on average, and anion vacancies' 0.5 eV."}}, "run_times": {"this_property": ["Our DFT code, r²SCAN single point (12 atoms, 48 k-points): 11 s on 4 vCPUs (Intel Xeon).", "Our DFT code, HSE06 single point (12 atoms, 48 k-points): 44 s on 16 vCPUs (AMD EPYC).", "Our DFT code, r²SCAN single point with band energies (12 atoms, 96 k-points, bands at 4 k-points): 18 s on 4 vCPUs (Intel Xeon).", "Our DFT code, r²SCAN DFPT Γ-point phonons, permittivity and Born charges with their ground state (12 atoms, 81 k-points, further k-points of its own for the field's response): 51 s on 16 vCPUs (AMD EPYC).", "pydefect, finite-size charge corrections, 12 runs: 2 to 4 s each on 4 vCPUs, summing to 31 s.", "Its runs, timed or not, include those on the perfect crystal, and the semilocal search for the defect's structures."]}}